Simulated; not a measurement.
{"formula": "NaBr", "space_group": "Fm-3m", "property": "relaxed structure and ground state", "method": {"name": "r²SCAN", "program": "VASP 6.6.1", "in_general": "The crystal is relaxed with density functional theory in VASP, a plane-wave PAW code, using r²SCAN, a meta-GGA functional, with spin. DFT starts from a learned potential's guess (PET-MAD or PET-OMat) where that lies near the starting structure, and from the starting structure too where the guess goes far. A few collinear magnetic orders are tried wherever a moment survives, and the relaxation keeps the starting symmetry unless such an order lowers it. All this is at 0 K, for perfectly ordered crystals, without zero-point energy, spin–orbit coupling, a Hubbard U or long-range dispersion forces. VASP gives the energies, forces and stresses, and our own optimiser moves the atoms and the cell, with the stress corrected for the finite cutoff."}, "structure": {"cell": {"a": 5.931}, "sites": [["Na", "4a", 0, 0, 0], ["Br", "4b", 0.5, 0.5, 0.5]], "relaxed_in": "r²SCAN", "starting_structure": "a measured one from the Crystallography Open Database", "before_relaxation": {"space_group": "Fm-3m", "cell": {"a": 5.974}, "sites": [["Na", "4a", 0, 0, 0], ["Br", "4b", 0.5, 0.5, 0.5]]}}, "values": {"volume_Å3_per_atom": 26.08, "density_g_per_cm3": 3.28, "formation_energy_eV_per_atom": -1.817, "cohesive_energy_eV_per_atom": 3.02, "band_gap_eV": 5.02, "least_direct_gap_eV": 5.02, "magnetic_order": "none"}, "measured": ["Measured at 305 K: a = 5.974 Å (Deshpande, Acta Crystallographica, 1961; COD 9007464). The relaxed volume is 2.1% smaller."], "notes_on_the_results": {"notes": ["Relaxed NaBr: space group Fm-3m, 2 atoms in the primitive cell, 26.08 Å³ per atom, 3.28 g/cm³", "Neighbours: Na has 6 Br at 2.97 Å [NaBr₆ octahedron]. Br has 6 Na at 2.97 Å.", "Formation energy: −1.817 eV per atom, from bcc Na (space group Im-3m) and solid Br₂ (space group Cmce).", "Cohesive energy: 3.02 eV per atom, from free atoms. The elements' own are Na 1.08, Br 1.32. These all leave out spin–orbit coupling, which usually lowers a free atom's energy more than a bound one's, and so would probably lower the crystal's cohesive energy by up to about 0.08 eV per atom.", "Magnetism: no moments survive from a start with parallel spins.", "Band gap (r²SCAN): 5.02 eV, direct, at Γ."]}, "run_times": {"this_calculation": ["VASP, r²SCAN single point, 2 runs (2 atoms): 21 s (5×5×5 k-mesh, spin-polarised, light settings) and 25 s (7×7×7 k-mesh) on 4 vCPUs (AMD EPYC).", "The learned potential PET-OMat, finite-difference Hessian to precondition DFT's relaxation (2 atoms): 9 s on 4 vCPUs (AMD EPYC).", "VASP, r²SCAN relaxation (2 atoms, 5×5×5 k-mesh, 3 steps): 60 s on 4 vCPUs (AMD EPYC).", "VASP, r²SCAN single point with band energies (2 atoms, 6×6×6 k-mesh, bands at 47 k-points): 45 s on 4 vCPUs (AMD EPYC).", "Together these used 11 vCPU-minutes."]}}